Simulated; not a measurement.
{"title": "The residual resistivity of CoSi (B20) with Si on sites of Co, 3.1 for each 100 of all its sites, which is 6% of its Co sites: a null result", "composition, at.%": {"Co": 46.9, "Si": 53.1}, "the perfect crystal": "CoSi (B20), P2_13 (198)", "series": ["The residual resistivity of CoSi (B20) with Si on sites of Co", "The residual resistivity of CoSi (B20) with defects, about 3 for each 100 of all the crystal's sites", "The residual resistivity of silicides with Si on sites of the other element, about 3 for each 100 of all the crystal's sites"], "method": "The Kubo–Greenwood formula, summed by our own script on the levels and velocities of plane-wave PAW DFT in VASP 6.6.1, in r²SCAN, PBEsol and LDA, all on structures that PBEsol relaxed at 400 eV on 2×2×2 k-points. Each method has one self-consistent run on each cell, on 8 other inequivalent k-points, at 400 eV, with a Gaussian smearing of 0.1 eV and the PBE PAW datasets Si and Co. These cells have no spin, since PBEsol, begun with parallel moments, had kept none over 0.15 μB by the end of its relaxation, though its iterations can lose weak ones. A periodic cell conducts perfectly by itself, so each one's conductivity, as a mean over directions, was summed with an added scattering rate η of 0.1 to 0.5 eV (a Lorentzian's half width), and fitted to 1/(ρ + aη) + cη. The result is the cells' mean ρ, and the extrapolation is our own. The atoms are at rest, so it leaves out phonons, as well as grain boundaries, surfaces, spin–orbit coupling and localisation beyond the cell.", "structures found by": "Three supercells of different shapes each had 96 Co and 96 Si sites. In each, 6 random Co atoms were replaced by Si. Each cell was shaken and relaxed on the learned potential PET-MAD, and PBEsol then relaxed its atoms and its cell. The disorder is frozen in, and wasn't annealed. We didn't calculate whether the crystal would hold so much, or would hold it in this form, so a real film may instead have other defects, clusters or a second phase.", "our tests": "We compared about 680 of our results with about 3 defects for each 100 sites, in PBEsol, with the dilute limit by another method and program, which they needn't match exactly. In hosts with ample carriers, about 530 defects with no spin gave a median of 0.99 times that limit, with four fifths between 0.78 and 1.22 times, and all between 0.3 and 2.5. Another 70 weak scatterers, whose limit is under 5 µΩ·cm, gave 0.8 to 2.3 times, and 34 that were run with spin 0.2 to 1.9. In semimetals and other hosts with few carriers, 46 gave 0.1 to 3.3 times. That leaves out the cases that we call unresolved and ten whose guests lay in another place, and no larger amount was compared. The functionals share these errors, so their spread is no bound on them.", "lab check": "This method narrowly passed its lab check on crystals. r²SCAN (or PBEsol, for three with moments) was off by a factor of 1.32 on average, where our limit for passing is 1.35, against the measured residual resistivities of 21 crystals with 2 to 26% of vacancies or solutes. It gave 0.6 to 1.3 times the measured value, but 3.5 times for one nitride whose perfect crystal is unstable. It put in the right order all ten pairs that differ only in amount, and whose measured values differ by over 20%. None had interstitials or exchanged atoms, and none was of NiAl, TiN, Ru, Mo, Rh or Ir.", "results": {"r²SCAN": {"the residual resistivity, in µΩ·cm": null, "what the fit gave, which isn't to be taken as the resistivity, µΩ·cm": 196, "the same for the perfect crystal, which should give zero, µΩ·cm": 372.5, "states at the Fermi level, per eV and atom": 0.37, "the perfect crystal's states there": 0.15}, "PBEsol": {"the residual resistivity, in µΩ·cm": null, "what the fit gave, which isn't to be taken as the resistivity, µΩ·cm": 188, "the same for the perfect crystal, which should give zero, µΩ·cm": 312.2, "states at the Fermi level, per eV and atom": 0.39, "the perfect crystal's states there": 0.16}, "LDA": {"the residual resistivity, in µΩ·cm": null, "what the fit gave, which isn't to be taken as the resistivity, µΩ·cm": 184, "the same for the perfect crystal, which should give zero, µΩ·cm": 290.7, "states at the Fermi level, per eV and atom": 0.39, "the perfect crystal's states there": 0.17}}, "each element's rough share of the states at the Fermi level within the atoms' spheres, in r²SCAN, %": {"Co": 91, "Si": 9}, "the relaxed cells, in PBEsol": {"density, g/cm³": 6.58, "the perfect crystal's density, g/cm³": 6.85, "swelling over the perfect crystal with as many sites, % by volume (unsure by 0.5 points or more)": 1.8, "the largest principal strain of any cell against the perfect crystal, at equal volumes, % (unsure by up to 2 points)": 0.5, "rms move of the atoms from their sites, Å": 0.11, "shortest and typical distance from an atom of the first element to the nearest of the second, Å": {"Co–Co": [2.59, 2.68], "Co–Si": [2.21, 2.29], "Si–Si": [2.36, 2.6]}}, "the first cell": {"vectors, Å": [[-0.011, -8.82, -8.851], [-0.016, -8.806, 8.836], [-13.221, -0.02, 0.004]], "atoms, Å": [["Si", -5.26, -9.53, 3.78], ["Si", -5.97, -12.46, 1.42], ["Si", -8.21, -11.59, 2.68], ["Si", -7.32, -10.28, 0.63], ["Si", -5.12, -5.11, -0.66], ["Si", -5.93, -8.16, -2.93], ["Si", -8.14, -7.27, -1.51], ["Si", -7.34, -6.1, -3.62], ["Si", -5.1, -5.08, 3.73], ["Si", -5.91, -8.12, 1.53], ["Si", -8.13, -7.29, 2.88], ["Si", -7.31, -5.91, 0.7], ["Si", -5.11, -13.91, -0.74], ["Si", -5.92, -8.11, 5.93], ["Si", -8.13, -7.33, 7.28], ["Si", -7.29, -5.93, 5.09], ["Si", -8.22, -3.73, -3.72], ["Si", -5.11, -9.51, 8.13], ["Si", -5.8, -3.74, -2.84], ["Si", -8.13, -2.83, -1.35], ["Si", -7.26, -10.22, 5.1], ["Si", -5.1, -9.51, -5.12], ["Si", -5.92, -3.71, 1.53], ["Si", -8.11, -2.91, 2.9], ["Si", -7.28, -1.53, 0.71], ["Si", -5.08, -9.47, -0.68], ["Si", -5.9, -12.54, -2.93], ["Si", -7.98, -11.7, -1.63], ["Si", -7.3, -10.35, -3.74], ["Si", -7.26, -14.01, 2.88], ["Si", -4.98, -5.16, -5.01], ["Si", -5.99, -8.15, -7.39], ["Si", -8.24, -7.54, -5.96], ["Si", -7.33, -14.74, 0.52], ["Si", -2.94, -9.59, 2.89], ["Si", -0.57, -9.48, 3.78], ["Si", -1.57, -12.57, 1.54], ["Si", -3.85, -11.93, 2.89], ["Si", -2.91, -10.37, 0.54], ["Si", -1.55, -7.26, -0.69], ["Si", -0.65, -4.94, -0.65], ["Si", -1.52, -8.18, -3.01], ["Si", -3.88, -7.3, -1.53], ["Si", -2.89, -5.92, -3.62], ["Si", -0.68, -5.09, 3.74], ["Si", -1.5, -8.08, 1.64], ["Si", -3.74, -7.18, 2.92], ["Si", -2.94, -5.86, 0.78], ["Si", -0.69, -13.92, -0.67], ["Si", -1.5, -8.12, 5.93], ["Si", -3.73, -7.29, 7.29], ["Si", -2.88, -5.92, 5.12], ["Si", -0.66, -9.48, 8.12], ["Si", -1.51, -3.71, -2.85], ["Si", -3.71, -2.89, -1.48], ["Si", -2.89, -10.39, 5.28], ["Si", -0.63, -9.62, -5.14], ["Si", -1.52, -3.69, 1.53], ["Si", -3.73, -11.69, -5.94], ["Si", -2.91, -1.52, 0.69], ["Si", -0.65, -9.66, -0.7], ["Si", -1.54, -12.56, -2.93], ["Si", -3.73, -11.72, -1.55], ["Si", -2.91, -10.32, -3.75], ["Si", -1.71, -7.29, -5.31], ["Si", -0.72, -13.77, 3.77], ["Si", -1.53, -8.22, -7.55], ["Si", -3.98, -7.34, -6.07], ["Si", -2.95, -14.77, 0.67], ["Si", -9.5, -9.52, 3.71], ["Si", -10.37, -12.57, 1.65], ["Si", -12.57, -11.69, 2.91], ["Si", -11.83, -10.31, 0.76], ["Si", -9.52, -5.08, -0.67], ["Si", -10.35, -8.17, -2.88], ["Si", -12.39, -7.34, -1.6], ["Si", -11.76, -5.93, -3.73], ["Si", -9.49, -5.12, 3.7], ["Si", -10.36, -8.11, 1.5], ["Si", -12.51, -7.29, 2.9], ["Si", -11.71, -5.92, 0.7], ["Si", -9.46, -14.06, -0.72], ["Si", -10.32, -8.14, 5.92], ["Si", -12.53, -16.11, -1.53], ["Si", -11.7, -5.94, 5.12], ["Si", -9.52, -9.5, 8.14], ["Si", -10.5, -3.71, -2.8], ["Si", -12.53, -2.87, -1.48], ["Si", -11.68, -10.34, 5.11], ["Si", -9.52, -9.57, -5.09], ["Si", -10.33, -3.72, 1.54], ["Si", -12.53, -2.92, 2.9], ["Si", -11.69, -1.51, 0.71], ["Si", -10.36, -11.66, -0.71], ["Si", -9.46, -9.35, -0.72], ["Si", -10.33, -12.63, -3.07], ["Si", -12.69, -11.77, -1.57], ["Si", -11.71, -10.37, -3.72], ["Si", -9.64, -5.17, -5.06], ["Si", -10.34, -8.16, -7.34], ["Si", -12.43, -7.33, -5.98], ["Si", -11.72, -14.74, 0.7], ["Co", -8.35, -12.51, 0.5], ["Co", -7.29, -9.48, 2.82], ["Co", -4.92, -10.34, 1.65], ["Co", -6.23, -11.91, 3.75], ["Co", -8.2, -8.23, -3.74], ["Co", -7.3, -4.97, -1.63], ["Co", -5.11, -5.97, -2.87], ["Co", -5.99, -7.26, -0.64], ["Co", -8.15, -8.13, 0.67], ["Co", -7.25, -5.05, 2.86], ["Co", -5.08, -5.94, 1.56], ["Co", -5.97, -7.26, 3.76], ["Co", -8.18, -8.16, 5.04], ["Co", -7.27, -13.88, -1.61], ["Co", -5.03, -5.97, 5.95], ["Co", -5.97, -16.09, -0.72], ["Co", -7.27, -9.47, 7.28], ["Co", -5.09, -10.36, 5.96], ["Co", -5.95, -2.87, -0.65], ["Co", -8.17, -3.78, 0.69], ["Co", -7.24, -9.52, -5.99], ["Co", -5.06, -10.37, -7.28], ["Co", -5.95, -11.67, -5.08], ["Co", -8.15, -12.58, -3.8], ["Co", -7.25, -9.45, -1.58], ["Co", -5.03, -10.35, -2.87], ["Co", -5.94, -11.62, -0.67], ["Co", -8.2, -17.0, 0.61], ["Co", -5.28, -14.68, 1.56], ["Co", -6.08, -7.21, -5.13], ["Co", -3.78, -12.61, 0.65], ["Co", -0.8, -10.33, 1.61], ["Co", -1.67, -11.54, 3.75], ["Co", -3.71, -8.13, -3.83], ["Co", -2.8, -5.18, -1.46], ["Co", -0.67, -6.02, -2.74], ["Co", -3.66, -8.15, 0.72], ["Co", -2.83, -5.02, 2.89], ["Co", -0.67, -5.95, 1.51], ["Co", -1.55, -7.29, 3.78], ["Co", -3.74, -8.27, 4.93], ["Co", -2.87, -13.89, -1.57], ["Co", -0.64, -14.77, -2.86], ["Co", -1.57, -16.04, -0.71], ["Co", -3.69, -3.77, -3.72], ["Co", -2.85, -9.43, 7.3], ["Co", -0.64, -10.35, 5.99], ["Co", -1.56, -2.82, -0.65], ["Co", -3.77, -3.74, 0.65], ["Co", -2.8, -9.33, -6.0], ["Co", -0.65, -1.54, 1.54], ["Co", -1.59, -11.68, -5.08], ["Co", -3.76, -12.57, -3.78], ["Co", -2.8, -9.31, -1.53], ["Co", -0.7, -10.36, -2.91], ["Co", -1.59, -11.75, -0.67], ["Co", -3.82, -16.98, 0.6], ["Co", -2.84, -14.05, 2.92], ["Co", -0.71, -14.86, 1.67], ["Co", -12.56, -12.58, 0.67], ["Co", -11.65, -9.48, 2.86], ["Co", -9.58, -10.36, 1.37], ["Co", -10.26, -11.73, 3.82], ["Co", -12.61, -8.17, -3.8], ["Co", -11.71, -5.09, -1.51], ["Co", -9.5, -5.89, -2.85], ["Co", -10.36, -7.24, -0.65], ["Co", -12.73, -8.15, 0.54], ["Co", -11.67, -5.07, 2.87], ["Co", -9.48, -5.96, 1.56], ["Co", -10.36, -7.27, 3.75], ["Co", -12.53, -8.15, 5.09], ["Co", -11.58, -13.76, -1.53], ["Co", -9.47, -5.98, 5.94], ["Co", -10.41, -16.09, -0.65], ["Co", -12.62, -12.53, 5.09], ["Co", -11.65, -9.47, 7.26], ["Co", -9.39, -10.5, 5.96], ["Co", -10.38, -2.84, -0.62], ["Co", -12.55, -3.73, 0.69], ["Co", -11.68, -9.49, -5.97], ["Co", -9.46, -10.38, -7.28], ["Co", -10.39, -11.68, -5.1], ["Co", -12.59, -12.6, -3.78], ["Co", -11.65, -9.64, -1.51], ["Co", -9.49, -10.46, -2.77], ["Co", -12.57, -16.97, 0.63], ["Co", -11.75, -13.89, 2.88], ["Co", -9.33, -14.74, 1.64], ["Co", -10.37, -7.31, -5.04]]}, "notes_on_the_results": {"doubts": ["This method couldn't resolve the resistivity, so none is given. The perfect crystal should give zero, but on average over the functionals it gives over half as much as these cells, as the fit can take low transitions between a crystal's own bands for scattering."]}, "run_times": ["relaxations with the learned potential PET-MAD, and not DFT, 4 runs (192 atoms): 31 to 37 s each on 4 vCPUs (AMD EPYC).", "PBEsol test for moments, in VASP, 4 runs (192 atoms): 836 to 1,765 s each on 32 vCPUs (AMD EPYC, Intel Xeon).", "PBEsol relaxation, in VASP, 6 runs (192 atoms): 1,229 to 3,655 s each on 32 vCPUs (AMD EPYC).", "r²SCAN single point with optical matrix elements, in VASP, 6 runs (192 atoms): 1,748 to 2,987 s each on 32 vCPUs (AMD EPYC, Intel Xeon).", "PBEsol single point with optical matrix elements, in VASP, 6 runs (192 atoms): 1,399 to 2,646 s each on 32 vCPUs (AMD EPYC, Intel Xeon).", "LDA single point with optical matrix elements, in VASP, 6 runs (192 atoms): 865 to 3,338 s each on 32 vCPUs (AMD EPYC, Intel Xeon)."]}